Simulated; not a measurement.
{"material": "amorphous SiO₂/largely crystalline HfO₂ with an oxide layer of 75% Zr and 25% Ti", "family": "dipole layers between amorphous silica and largely crystalline hafnia", "design": {"dopant": "Zr", "codopant": "Ti", "share": 25}, "added_cations_1e14_per_cm2": {"Ti": 1.81, "Zr": 5.44}, "method": "Learned potentials made this structure. NEP89 quenched the two films, and PET-MAD relaxed them, and then, with every mass set to 25 u, melted the middle of the stack at 5000 K, held it at 3200 K for 4.5 ps, cooled it to 1400 K in 9 ps and then to 100 K, and relaxed it. r²SCAN at 500 eV (PAW, Γ point, dipole correction) then relaxed it for up to 12 steps, towards 0.12 eV/Å. Atoms tagged 0 stayed where the potentials put them, and those tagged 2 moved as one body. The undoped stacks' and crystalline oxides' values were calculated beforehand in the DFT code, with the same PAW files. A threshold shift is the vacuum step of a blank, which is the same stack with a layer of HfO₂, less this stack's.", "check_against_measurements": "This method missed its check: for six elements, differences between mean shifts were 0.32 V off, where 0.25 was allowed and predicting no change gives 0.44. That supports a large change's direction, and not its size. The other quantities are unchecked. Measured with Ti alone, in other stacks: about +0.25 V for 1 nm of its oxide (Maeng et al., Applied Physics Letters 96, 082905, 2010). No measured shift was compared for Zr.", "limits": "There is no silicon channel, gate metal or fixed charge, and the layer was put at the interface by hand. The potentials have no explicit long-range electrostatics. PET-MAD's energies favour large dipoles more than r²SCAN's do, so it probably exaggerates differences between layers. The slab's free faces can set its gap. The melt's height is fixed by an assumed volume for each oxide, which the added thickness mostly repeats.", "note": "This is one small glass. Its step scatters from glass to glass by 0.6 to 1.2 V, depending on the layer, so only the mean of many is a prediction. A state's shares are as the DFT code divides it among the atoms, and another division would give other shares.", "zero_of_the_shifts": "The blank only adds HfO₂ to HfO₂, which should shift nothing, yet its vacuum step lies 0.26 ± 0.05 V from that of the stack with no layer, for an unknown cause. So the zero of these shifts is unsure by about that much, and those from the blank were mostly more negative than the measured ones. This layer's mean shift is negative from the blank and positive from the stack with no layer, so the calculation doesn't show which way it moves a threshold.", "threshold_shift_of_all_cells_V": {"mean": -0.047, "standard_error": 0.061, "cells": 127, "mean_from_the_stack_with_no_layer": 0.218}, "r2SCAN": {"vacuum_step_hafnia_less_silica_eV": -0.684, "slab_gap_eV": 2.792, "highest_filled_state_shares": {"Si": 0.0, "O": 0.95, "Hf": 0.05, "Ti": 0.0, "Zr": 0.0}, "lowest_empty_state_shares": {"Si": 0.0, "O": 0.23, "Hf": 0.02, "Ti": 0.69, "Zr": 0.05}, "threshold_shift_V": -1.094, "largest_force_left_eV_per_angstrom": 0.11, "dopants": {"Ti": {"effective_coordination_number": 4.27, "oxygen_bond_angstrom": 1.844, "share_of_its_oxygens_on_Si": 0.11, "share_of_its_oxygens_on_Hf": 0.67}, "Zr": {"effective_coordination_number": 4.93, "oxygen_bond_angstrom": 2.051, "share_of_its_oxygens_on_Si": 0.35, "share_of_its_oxygens_on_Hf": 0.65}}, "Si_O_Si_bridges": 42, "oxygens_on_one_Si": 12, "O_O_bonds": 0}, "structure_from_the_learned_potentials": {"cell_angstrom": [10.5, 10.5, 29.0], "elements": "Si O O Si O O O O O O O O O O Si O O O O Si O Si O Si O O O Si O O Si O Si Si O O O O O Si O O Si Si Si Si Si O O O O O O Si Si O O O Si Si Si Si O O O O O O Si Si O O O O O Hf O O Hf Hf O O O Hf Hf O Hf O Hf O O Hf O O O O O O O O O O Hf Hf O Hf O Hf Hf Hf O O Hf O O O O O O O O Hf O O O O O O Hf O O Hf O Hf Hf O Hf O Hf Hf Hf O O O O O O Ti O O O Ti O O O O O Zr Zr O O O O Zr Zr Zr O Zr", "tags": "011000001100101101111111010100100110011011101011111001101100001100000110122221121212221222111222221221211121111121112211121121211222111122212122111111111111111111111111", "positions_angstrom": [[5.218, 5.362, 7.92], [3.44, 5.902, 11.083], [2.042, 4.125, 12.429], [4.324, 3.213, 6.031], [1.137, 1.319, 5.847], [6.629, 0.207, 6.049], [0.399, 10.289, 8.001], [4.559, 6.758, 7.361], [3.336, 3.594, 9.787], [7.056, 3.296, 13.204], [2.836, 3.386, 5.389], [2.194, 7.564, 6.577], [0.792, 8.214, 9.945], [7.838, 1.337, 8.166], [1.825, 3.408, 9.257], [9.618, 6.118, 9.996], [4.456, 1.588, 6.16], [9.034, 9.314, 9.62], [6.489, 7.699, 12.626], [1.137, 2.793, 12.097], [9.135, 3.535, 9.243], [4.41, 9.855, 9.463], [3.875, 0.261, 10.695], [6.734, 3.737, 11.628], [0.028, 6.51, 5.428], [10.243, 3.009, 12.92], [10.154, 7.907, 7.582], [0.034, 7.13, 10.883], [5.563, 3.87, 5.155], [4.366, 4.037, 7.453], [4.134, 6.032, 14.79], [4.326, 9.26, 6.208], [7.028, 4.199, 5.857], [9.929, 4.913, 8.973], [9.412, 7.677, 11.906], [3.38, 8.829, 8.573], [7.637, 2.713, 6.065], [5.511, 8.869, 10.289], [4.861, 2.247, 14.026], [1.472, 2.885, 6.125], [5.364, 5.34, 9.502], [7.541, 9.918, 11.672], [6.141, 9.089, 11.756], [0.607, 7.782, 6.258], [2.384, 5.679, 12.28], [0.201, 0.11, 6.38], [8.956, 10.252, 10.946], [5.126, 3.942, 11.67], [1.046, 2.628, 10.457], [7.562, 5.099, 11.505], [2.017, 1.583, 12.643], [1.792, 2.91, 7.717], [9.182, 0.542, 6.068], [4.283, 4.671, 10.5], [8.235, 2.222, 9.481], [9.522, 5.233, 7.478], [6.977, 2.712, 10.408], [0.34, 7.717, 16.292], [10.381, 8.952, 8.814], [7.81, 1.194, 6.565], [5.103, 0.162, 6.601], [3.623, 8.076, 7.147], [1.042, 4.824, 9.147], [9.056, 1.266, 10.456], [5.194, 0.178, 8.209], [0.514, 9.245, 5.544], [6.644, 5.122, 7.152], [0.252, 3.848, 5.652], [9.777, 5.136, 5.891], [5.91, 3.368, 14.46], [3.158, 5.648, 16.028], [8.309, 4.967, 5.169], [0.042, 1.81, 19.116], [5.382, 8.394, 22.02], [5.384, 5.675, 21.836], [1.886, 6.93, 23.418], [1.885, 5.676, 21.836], [1.441, 10.098, 17.982], [8.918, 5.658, 19.709], [5.38, 1.674, 23.409], [5.381, 7.357, 18.296], [3.631, 0.381, 23.774], [3.648, 7.069, 20.055], [7.132, 9.512, 22.306], [0.133, 4.267, 22.324], [1.88, 3.149, 22.027], [6.364, 8.634, 14.755], [7.129, 2.822, 23.844], [8.879, 1.674, 23.412], [8.882, 3.153, 22.031], [7.554, 1.723, 18.733], [3.542, 3.389, 18.279], [6.983, 3.258, 15.72], [7.132, 8.076, 23.84], [1.876, 0.426, 21.823], [8.886, 5.68, 21.842], [8.879, 0.427, 21.823], [1.884, 8.396, 22.02], [0.139, 4.529, 20.114], [0.13, 2.821, 23.845], [5.381, 0.423, 21.822], [8.973, 7.022, 18.069], [3.632, 4.264, 22.316], [1.763, 0.655, 19.741], [0.089, 5.222, 16.365], [5.384, 5.888, 19.746], [3.634, 8.078, 23.839], [1.922, 5.983, 19.838], [6.944, 3.388, 17.985], [0.168, 3.381, 17.791], [2.047, 2.412, 17.034], [3.137, 2.01, 19.533], [5.383, 6.928, 23.419], [0.455, 10.338, 15.202], [7.255, 7.792, 16.409], [3.287, 9.744, 20.093], [7.129, 0.38, 23.779], [3.636, 5.633, 23.791], [1.845, 4.782, 18.127], [3.682, 10.013, 16.98], [8.782, 4.302, 18.067], [3.633, 9.513, 22.302], [7.112, 4.408, 20.039], [5.696, 9.813, 18.396], [7.133, 5.633, 23.796], [7.229, 6.917, 19.936], [8.883, 8.399, 22.028], [0.097, 9.809, 20.168], [8.805, 0.495, 19.658], [5.383, 3.148, 22.025], [0.14, 5.634, 23.799], [1.879, 1.674, 23.411], [7.459, 9.599, 20.186], [3.832, 8.604, 18.603], [7.222, 8.356, 18.529], [8.625, 5.504, 14.419], [0.134, 9.514, 22.304], [0.128, 0.38, 23.779], [8.885, 6.931, 23.424], [9.592, 9.991, 13.915], [7.132, 4.267, 22.321], [0.174, 7.077, 19.866], [3.63, 2.822, 23.84], [0.137, 8.077, 23.838], [10.133, 10.157, 12.047], [5.315, 9.791, 12.97], [3.155, 0.171, 14.558], [5.279, 0.401, 17.061], [5.221, 4.85, 14.521], [6.249, 10.357, 15.661], [5.287, 4.589, 18.155], [1.557, 6.201, 16.693], [4.866, 7.43, 15.06], [8.497, 8.282, 14.339], [8.93, 9.646, 18.099], [3.595, 4.543, 20.102], [3.057, 6.264, 13.605], [9.045, 6.816, 15.984], [2.022, 0.528, 16.136], [8.51, 1.046, 14.169], [1.056, 6.483, 11.928], [5.074, 2.207, 17.438], [9.896, 2.614, 16.145], [8.115, 6.511, 12.746], [0.121, 8.531, 18.428], [3.846, 0.866, 12.891], [2.084, 7.408, 18.11], [8.953, 2.933, 14.469]]}, "structure_after_r2SCAN": {"cell_angstrom": [10.5, 10.5, 29.0], "elements": "Si O O Si O O O O O O O O O O Si O O O O Si O Si O Si O O O Si O O Si O Si Si O O O O O Si O O Si Si Si Si Si O O O O O O Si Si O O O Si Si Si Si O O O O O O Si Si O O O O O Hf O O Hf Hf O O O Hf Hf O Hf O Hf O O Hf O O O O O O O O O O Hf Hf O Hf O Hf Hf Hf O O Hf O O O O O O O O Hf O O O O O O Hf O O Hf O Hf Hf O Hf O Hf Hf Hf O O O O O O Ti O O O Ti O O O O O Zr Zr O O O O Zr Zr Zr O Zr", "tags": "011000001100101101111111010100100110011011101011111001101100001100000110122221121212221222111222221221211121111121112211121121211222111122212122111111111111111111111111", "positions_angstrom": [[5.218, 5.362, 7.92], [3.175, 5.731, 10.85], [1.654, 3.968, 12.203], [4.324, 3.213, 6.031], [1.137, 1.319, 5.847], [6.629, 0.207, 6.049], [0.399, 10.289, 8.001], [4.559, 6.758, 7.361], [3.236, 3.401, 9.763], [6.813, 2.855, 13.083], [2.836, 3.386, 5.389], [2.194, 7.564, 6.577], [0.749, 8.179, 9.947], [7.838, 1.337, 8.166], [1.703, 3.249, 9.287], [9.497, 6.093, 10.088], [4.456, 1.588, 6.16], [8.993, 9.334, 9.532], [6.416, 7.33, 12.339], [0.957, 2.496, 12.007], [8.888, 3.564, 9.279], [4.436, 9.803, 9.427], [3.853, 0.112, 10.686], [6.491, 3.478, 11.59], [0.028, 6.51, 5.428], [10.077, 2.564, 12.862], [10.154, 7.907, 7.582], [-0.017, 7.138, 10.913], [5.563, 3.87, 5.155], [4.366, 4.037, 7.453], [3.926, 5.519, 14.688], [4.326, 9.26, 6.208], [7.028, 4.199, 5.857], [9.788, 4.872, 9.014], [9.393, 7.689, 11.978], [3.38, 8.829, 8.573], [7.637, 2.713, 6.065], [5.55, 8.784, 10.147], [4.654, 1.782, 13.993], [1.472, 2.885, 6.125], [5.291, 5.255, 9.504], [7.541, 9.647, 11.653], [6.124, 8.819, 11.652], [0.607, 7.782, 6.258], [2.205, 5.452, 12.108], [0.201, 0.11, 6.38], [8.868, 10.228, 10.883], [4.927, 3.882, 11.671], [0.909, 2.311, 10.35], [7.449, 4.736, 11.402], [1.995, 1.433, 12.574], [1.792, 2.91, 7.717], [9.182, 0.542, 6.068], [4.153, 4.541, 10.414], [8.035, 2.213, 9.496], [9.522, 5.233, 7.478], [6.642, 2.547, 10.274], [0.022, 6.95, 16.116], [10.381, 8.952, 8.814], [7.81, 1.194, 6.565], [5.103, 0.162, 6.601], [3.623, 8.076, 7.147], [0.868, 4.655, 9.292], [8.786, 1.278, 10.543], [5.194, 0.178, 8.209], [0.514, 9.245, 5.544], [6.644, 5.122, 7.152], [0.252, 3.848, 5.652], [9.777, 5.136, 5.891], [5.724, 2.892, 14.383], [2.796, 5.054, 15.752], [8.309, 4.967, 5.169], [-0.325, 0.904, 18.949], [4.986, 7.46, 21.794], [4.988, 4.741, 21.61], [1.49, 5.996, 23.192], [1.489, 4.742, 21.61], [1.078, 9.225, 17.762], [8.562, 4.804, 19.493], [4.984, 0.74, 23.183], [5.007, 6.471, 18.063], [3.235, -0.553, 23.548], [3.281, 6.18, 19.834], [6.736, 8.578, 22.08], [-0.263, 3.333, 22.098], [1.484, 2.215, 21.801], [6.127, 8.072, 14.596], [6.733, 1.888, 23.617], [8.483, 0.74, 23.186], [8.486, 2.219, 21.805], [7.191, 0.828, 18.508], [3.188, 2.502, 18.096], [6.793, 2.671, 15.609], [6.736, 7.142, 23.614], [1.48, -0.508, 21.597], [8.49, 4.746, 21.616], [8.483, -0.507, 21.597], [1.488, 7.462, 21.794], [-0.218, 3.605, 19.857], [-0.266, 1.887, 23.619], [4.985, -0.511, 21.596], [8.606, 6.171, 17.866], [3.236, 3.33, 22.09], [1.403, -0.251, 19.537], [-0.318, 4.455, 16.056], [4.995, 5.012, 19.525], [3.238, 7.144, 23.612], [1.557, 5.105, 19.617], [6.602, 2.553, 17.864], [-0.172, 2.513, 17.722], [1.719, 1.56, 16.87], [2.77, 1.105, 19.335], [4.987, 5.994, 23.193], [0.188, 9.508, 14.906], [6.936, 7.085, 16.214], [2.894, 8.822, 19.869], [6.733, -0.554, 23.553], [3.24, 4.699, 23.565], [1.483, 3.933, 17.869], [3.344, 9.186, 16.772], [8.458, 3.438, 17.904], [3.237, 8.579, 22.076], [6.72, 3.488, 19.814], [5.289, 8.914, 18.267], [6.737, 4.699, 23.57], [6.846, 6.001, 19.712], [8.487, 7.465, 21.802], [-0.277, 8.902, 19.955], [8.431, -0.4, 19.44], [4.987, 2.214, 21.798], [-0.256, 4.7, 23.573], [1.483, 0.74, 23.184], [7.092, 8.692, 19.966], [3.454, 7.723, 18.362], [6.838, 7.476, 18.33], [8.364, 5.042, 14.085], [-0.262, 8.58, 22.078], [-0.268, -0.554, 23.553], [8.489, 5.997, 23.198], [9.343, 9.381, 13.577], [6.736, 3.333, 22.095], [-0.214, 6.165, 19.678], [3.234, 1.888, 23.614], [-0.259, 7.143, 23.612], [10.103, 10.112, 11.895], [5.253, 9.404, 12.883], [2.887, -0.427, 14.373], [4.94, -0.417, 16.978], [5.06, 4.37, 14.524], [5.999, 9.718, 15.592], [4.902, 3.75, 17.927], [1.157, 5.38, 16.466], [4.599, 6.94, 14.99], [8.212, 7.716, 14.206], [8.571, 8.784, 17.885], [3.199, 3.647, 19.881], [3.059, 5.831, 13.38], [8.711, 6.147, 15.763], [1.688, -0.282, 15.942], [8.314, 0.479, 13.986], [0.971, 6.453, 11.953], [4.756, 1.38, 17.314], [9.643, 1.784, 16.024], [8.092, 6.2, 12.502], [-0.246, 7.664, 18.25], [3.677, 0.445, 12.838], [1.682, 6.541, 17.94], [8.76, 2.316, 14.383]]}, "run_times": ["melt and quench of 2 cells with the learned potential PET-MAD, 64 runs (168 atoms): 2,771 to 4,837 s each on 4 vCPUs (AMD EPYC, Intel Xeon).", "r²SCAN relaxation, 128 runs (168 atoms): 106 to 725 s each on 16 vCPUs (AMD EPYC, Intel Xeon).", "HSE06 single point, 4 runs (168 atoms): 511 to 561 s each on 16 vCPUs (AMD EPYC)."]}